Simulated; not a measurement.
{"formula": "Sr2Ag3RuO6", "space_group": "C2/m", "property": "magnetic ordering temperature, exchange couplings and magnons", "method": {"name": "r²SCAN fit to collinear orders' energies, with a classical Monte Carlo", "program": "The DFT code and UppASD 6.0.2", "known_error": "On insulators in our tests, it came within a quarter of the measured ordering temperature for 8 of 17, and was mostly too high."}, "notes": ["The couplings are from the energies of collinear orders, with the relaxed crystal held. 10 runs were made, in cells of up to 24 atoms. The k-meshes have 48 to 60 points.", "They are fitted to E = −Σ J e·e over pairs of unit vectors, so a positive J favours parallel spins. There are 5 couplings, out to 8.2 Å, which take in those of longer bonds. They have as many terms as there are energies, so nothing tests the fit.", "The magnons are from linear spin-wave theory without anisotropy.", "The Curie–Weiss temperature is much rougher than an ordering temperature, and can have the wrong sign where couplings compete.", "A coupling's neighbours are the number of such pairs that an atom of its first site has, on average.", "With the same couplings, quantum spins S would have mean-field and Curie–Weiss temperatures (S + 1)/S times as large as these classical ones.", "The remaining notes are on the crystal's structure and ground state.", "r²SCAN can choose the wrong magnetic order, or give one to a crystal that really has none."], "caution": "The crystal's structure or ground state is in some doubt; see the notes after the results.", "values": {"neel_temperature_K": null, "mean_field_temperature_K": 79, "curie_weiss_temperature_K": -94, "model_keeps_the_order": true, "magnon_bandwidth_meV": 15, "fastest_magnon_speed_km_per_s": 14, "slowest_magnon_speed_km_per_s": 1.4, "mean_spins_with_what_they_induce_μB": {"Ru": 3.0}, "chief_couplings": [{"pair": "Ru–Ru", "distance_Å": 6.03, "neighbours": 2, "spins": "parallel", "J_meV": -0.33}, {"pair": "Ru–Ru", "distance_Å": 6.1, "neighbours": 4, "spins": "parallel", "J_meV": -0.33}, {"pair": "Ru–Ru", "distance_Å": 6.57, "neighbours": 2, "spins": "opposed", "J_meV": -8.9}, {"pair": "Ru–Ru", "distance_Å": 7.34, "neighbours": 2, "spins": "opposed", "J_meV": -1.6}, {"pair": "Ru–Ru", "distance_Å": 8.22, "neighbours": 4, "spins": "opposed", "J_meV": -0.4}]}, "structure": {"cell": {"a": 6.035, "b": 10.613, "c": 6.568, "beta": 108.94}, "sites": [["Ag", "2a", 0, 0, 0], ["Ag", "4g", 0, 0.3655, 0], ["Sr", "4h", 0, 0.1672, 0.5], ["Ru", "2d", 0, 0.5, 0.5], ["O", "4i", 0.1653, 0, 0.3272], ["O", "8j", 0.0733, 0.3646, 0.3275]], "relaxed_in": "r²SCAN", "starting_structure": "a calculated one from the Alexandria database"}, "ground_state": {"method": "r²SCAN", "program": "dft", "energy_above_hull_meV_per_atom": 38, "magnetic_order": "antiferromagnetic"}, "notes_on_the_results": {"notes": ["All of one atom's couplings add up to: Ru +20.4 meV. In such a sum each counts as positive where it favours this order. In the model, parallel spins lie 22 meV per spin above this order, with the structure held.", "In the model this order is stable against every small turn, so no spiral, canting or other order lies lower.", "In a classical Monte Carlo (UppASD) it orders at 32 K, against 79 K in mean field. In one direction the order has next to no stiffness, so the Monte Carlo's figure depends much on the shape of the sample that was simulated, and isn't given as a value.", "The remaining notes are on the crystal's structure and ground state.", "Without a U, the gap in r²SCAN of a compound with moments on an open d shell can be several times too narrow.", "The ground state leaves out spin–orbit coupling, which is strong on Ru, and can change or remove the moments, and with them the order and any gap."]}, "run_times": {"this_property": ["r²SCAN single point, 10 runs (24 atoms, spin-polarised): from 9 s (50 k-points) to 28 s (60 k-points) on 16 vCPUs (AMD EPYC), summing to 3.2 min.", "UppASD, classical Heisenberg Monte Carlo temperature scan with the model's ground state and spin waves (2 spins and 14 couplings per cell, supercells of some thousands of spins): 20 s on 16 vCPUs (AMD EPYC).", "Together these used 57 vCPU-minutes."]}}